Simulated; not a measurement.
{"material": "amorphous SiO₂/largely crystalline HfO₂ with an oxide layer of 50% Pb and 50% Ti", "family": "dipole layers between amorphous silica and largely crystalline hafnia", "design": {"dopant": "Ti", "codopant": "Pb", "share": 50}, "added_cations_1e14_per_cm2": {"Pb": 3.63, "Ti": 3.63}, "method": "Learned potentials made this structure. NEP89 quenched the two films, and PET-MAD relaxed them, and then, with every mass set to 25 u, melted the middle of the stack at 5000 K, held it at 3200 K for 4.5 ps, cooled it to 1400 K in 9 ps and then to 100 K, and relaxed it. r²SCAN at 500 eV (PAW, Γ point, dipole correction) then relaxed it for up to 12 steps, towards 0.12 eV/Å. Atoms tagged 0 stayed where the potentials put them, and those tagged 2 moved as one body. The undoped stacks' and crystalline oxides' values were calculated beforehand in the DFT code, with the same PAW files. A threshold shift is the vacuum step of a blank, which is the same stack with a layer of HfO₂, less this stack's.", "check_against_measurements": "This method missed its check: for six elements, differences between mean shifts were 0.32 V off, where 0.25 was allowed and predicting no change gives 0.44. That supports a large change's direction, and not its size. The other quantities are unchecked. No measured shift was compared for Pb. Measured with Ti alone, in other stacks: about +0.25 V for 1 nm of its oxide (Maeng et al., Applied Physics Letters 96, 082905, 2010).", "limits": "There is no silicon channel, gate metal or fixed charge, and the layer was put at the interface by hand. The potentials have no explicit long-range electrostatics. PET-MAD's energies favour large dipoles more than r²SCAN's do, so it probably exaggerates differences between layers. The slab's free faces can set its gap. The melt's height is fixed by an assumed volume for each oxide, which the added thickness mostly repeats.", "note": "This is one small glass. Its step scatters from glass to glass by 0.6 to 1.2 V, depending on the layer, so only the mean of many is a prediction. A state's shares are as the DFT code divides it among the atoms, and another division would give other shares.", "zero_of_the_shifts": "The blank only adds HfO₂ to HfO₂, which should shift nothing, yet its vacuum step lies 0.26 ± 0.05 V from that of the stack with no layer, for an unknown cause. So the zero of these shifts is unsure by about that much, and those from the blank were mostly more negative than the measured ones.", "threshold_shift_of_all_cells_V": {"mean": -0.456, "standard_error": 0.061, "cells": 127, "mean_from_the_stack_with_no_layer": -0.196}, "r2SCAN": {"vacuum_step_hafnia_less_silica_eV": -0.591, "slab_gap_eV": 2.843, "highest_filled_state_shares": {"Si": 0.0, "O": 0.95, "Hf": 0.05, "Ti": 0.0, "Pb": 0.0}, "lowest_empty_state_shares": {"Si": 0.01, "O": 0.19, "Hf": 0.02, "Ti": 0.78, "Pb": 0.01}, "threshold_shift_V": -1.501, "largest_force_left_eV_per_angstrom": 0.092, "dopants": {"Pb": {"effective_coordination_number": 3.13, "oxygen_bond_angstrom": 2.328, "share_of_its_oxygens_on_Si": 0.55, "share_of_its_oxygens_on_Hf": 0.27}, "Ti": {"effective_coordination_number": 4.41, "oxygen_bond_angstrom": 1.881, "share_of_its_oxygens_on_Si": 0.29, "share_of_its_oxygens_on_Hf": 0.65}}, "Si_O_Si_bridges": 41, "oxygens_on_one_Si": 14, "O_O_bonds": 0}, "structure_from_the_learned_potentials": {"cell_angstrom": [10.5, 10.5, 29.0], "elements": "Si O Si Si Si O O O O Si O O Si O O O O O Si O O Si O O Si Si O Si O Si O O O O Si O O Si O Si O O O Si Si O Si Si Si O Si O O O Si O O O O O O O O Si O O O O O Si O O O Hf Hf Hf Hf Hf Hf O Hf O Hf O O O O O Hf Hf O O O O Hf O O O Hf O O O O O Hf O O O O Hf Hf Hf Hf O O O O O O O O Hf O Hf O O O Hf O O O O Hf O O O O Hf O Hf O O Hf O O Ti O Pb O O O O O Ti O Pb Pb O O O O Pb Ti Ti", "tags": "11110110001110111110001100100110001001000111100100111100011001000011011112122121111121212221122221111212121121221211221111211221112211222222122211111111111111111111", "positions_angstrom": [[9.58, 9.022, 11.764], [8.899, 10.49, 11.732], [10.117, 9.212, 16.497], [2.584, 7.8, 9.212], [8.864, 7.868, 6.21], [4.036, 3.366, 15.125], [1.927, 7.2, 10.567], [5.533, 2.681, 6.547], [7.373, 4.471, 5.907], [2.384, 2.802, 8.763], [7.541, 10.234, 14.582], [9.276, 4.123, 10.157], [4.886, 5.952, 11.498], [10.433, 10.126, 8.438], [5.013, 10.29, 10.426], [8.782, 1.354, 9.604], [9.288, 8.162, 10.351], [3.236, 1.592, 9.538], [8.106, 7.638, 9.322], [9.747, 3.645, 5.258], [7.304, 3.575, 8.351], [9.928, 2.061, 5.638], [8.557, 8.884, 16.889], [6.337, 7.874, 14.229], [4.35, 5.27, 8.667], [6.373, 3.944, 7.058], [3.088, 9.356, 9.24], [0.784, 9.171, 7.426], [3.167, 4.187, 8.548], [1.85, 6.051, 11.714], [1.051, 4.693, 11.362], [6.188, 0.344, 5.528], [8.029, 0.079, 7.374], [1.421, 7.861, 8.111], [0.155, 3.534, 10.72], [2.064, 2.247, 7.3], [4.922, 0.519, 7.881], [6.333, 3.437, 16.326], [10.311, 8.581, 6.289], [8.949, 4.845, 6.04], [3.718, 6.763, 8.747], [6.383, 9.563, 12.291], [7.513, 6.149, 17.602], [8.457, 4.634, 8.888], [4.035, 0.2, 9.204], [1.906, 10.106, 6.743], [2.13, 1.106, 6.166], [8.787, 1.518, 11.239], [5.07, 1.144, 6.381], [5.334, 5.141, 7.399], [5.793, 8.956, 10.928], [4.955, 7.594, 11.306], [7.588, 2.328, 11.875], [7.854, 6.037, 9.462], [7.746, 10.481, 5.768], [3.649, 1.097, 5.583], [9.071, 6.394, 5.535], [5.09, 5.128, 10.096], [1.05, 6.612, 12.988], [9.815, 1.931, 7.268], [0.899, 1.515, 5.168], [5.815, 1.846, 16.315], [9.45, 4.824, 7.597], [9.256, 0.728, 8.206], [8.181, 7.773, 7.695], [7.981, 8.925, 5.328], [3.381, 5.652, 12.057], [10.218, 2.3, 11.678], [8.751, 1.072, 5.051], [7.276, 9.049, 13.531], [6.814, 8.5, 9.775], [1.002, 2.946, 9.505], [0.077, 1.196, 18.493], [7.024, 9.034, 23.52], [5.482, 6.804, 18.076], [8.774, 6.45, 22.421], [5.272, 1.198, 22.418], [3.4, 4.786, 19.85], [5.272, 6.448, 22.422], [2.154, 5.609, 15.412], [8.644, 7.52, 18.661], [6.707, 8.193, 19.163], [6.72, 10.329, 16.378], [2.965, 5.676, 18.041], [1.771, 10.329, 23.889], [5.311, 4.474, 17.097], [0.027, 5.041, 21.942], [1.715, 6.269, 20.251], [0.023, 9.037, 23.521], [1.772, 6.448, 22.425], [0.02, 10.291, 21.937], [1.915, 0.93, 20.258], [10.254, 6.217, 18.123], [3.521, 10.286, 21.934], [0.023, 3.785, 23.523], [7.024, 2.311, 22.131], [1.77, 2.635, 23.946], [3.761, 3.044, 19.117], [3.704, 1.444, 15.998], [3.153, 0.645, 17.88], [8.94, 6.385, 20.308], [8.774, 7.886, 23.948], [5.842, 8.593, 16.862], [5.272, 10.327, 23.891], [7.145, 10.068, 19.869], [0.024, 7.567, 22.13], [1.488, 3.759, 19.973], [10.21, 3.663, 17.895], [8.771, 10.327, 23.895], [3.463, 10.089, 19.64], [8.774, 1.199, 22.42], [3.523, 9.034, 23.519], [0.131, 10.171, 19.826], [1.773, 7.888, 23.949], [5.031, 6.03, 19.892], [9.459, 5.103, 15.444], [7.025, 10.284, 21.935], [3.522, 7.561, 22.133], [0.359, 8.879, 17.983], [1.744, 8.921, 20.034], [4.766, 10.209, 15.412], [8.818, 2.24, 18.657], [0.022, 2.319, 22.128], [1.916, 2.325, 18.653], [7.756, 3.385, 17.189], [7.024, 7.561, 22.132], [8.77, 5.077, 23.892], [1.856, 7.414, 18.64], [8.736, 0.957, 20.315], [3.708, 8.271, 18.587], [5.273, 2.635, 23.945], [3.519, 5.034, 21.939], [10.282, 4.871, 19.852], [5.272, 0.317, 20.127], [7.02, 5.035, 21.937], [3.522, 2.312, 22.131], [5.271, 5.076, 23.895], [3.521, 3.783, 23.522], [8.774, 2.636, 23.948], [1.77, 1.2, 22.417], [7.43, 0.64, 18.128], [5.273, 7.886, 23.945], [7.023, 3.783, 23.52], [1.773, 5.078, 23.902], [8.797, 3.601, 20.024], [3.462, 4.62, 16.283], [4.506, 6.642, 16.142], [2.54, 9.994, 12.834], [2.286, 2.948, 16.747], [8.611, 8.306, 12.935], [3.047, 8.219, 14.409], [10.279, 0.181, 15.927], [0.316, 8.057, 15.559], [4.807, 8.202, 15.3], [0.585, 9.192, 12.224], [0.436, 2.07, 15.084], [5.734, 2.935, 12.908], [6.766, 3.873, 14.808], [2.347, 0.973, 14.61], [8.981, 9.04, 19.928], [5.924, 5.267, 12.499], [7.855, 5.693, 13.773], [9.052, 4.943, 17.068], [1.568, 7.108, 14.641]]}, "structure_after_r2SCAN": {"cell_angstrom": [10.5, 10.5, 29.0], "elements": "Si O Si Si Si O O O O Si O O Si O O O O O Si O O Si O O Si Si O Si O Si O O O O Si O O Si O Si O O O Si Si O Si Si Si O Si O O O Si O O O O O O O O Si O O O O O Si O O O Hf Hf Hf Hf Hf Hf O Hf O Hf O O O O O Hf Hf O O O O Hf O O O Hf O O O O O Hf O O O O Hf Hf Hf Hf O O O O O O O O Hf O Hf O O O Hf O O O O Hf O O O O Hf O Hf O O Hf O O Ti O Pb O O O O O Ti O Pb Pb O O O O Pb Ti Ti", "tags": "11110110001110111110001100100110001001000111100100111100011001000011011112122121111121212221122221111212121121221211221111211221112211222222122211111111111111111111", "positions_angstrom": [[9.637, 8.961, 11.692], [8.899, 10.408, 11.711], [10.342, 8.82, 16.556], [2.583, 7.794, 9.214], [8.864, 7.868, 6.21], [4.204, 2.933, 15.144], [1.94, 7.165, 10.566], [5.533, 2.681, 6.547], [7.373, 4.471, 5.907], [2.384, 2.802, 8.763], [7.743, 9.88, 14.599], [9.257, 4.074, 10.15], [4.921, 5.85, 11.498], [10.433, 10.126, 8.438], [5.038, 10.227, 10.453], [8.774, 1.328, 9.609], [9.361, 8.15, 10.25], [3.249, 1.584, 9.537], [8.128, 7.62, 9.313], [9.747, 3.645, 5.258], [7.304, 3.575, 8.351], [9.928, 2.061, 5.638], [8.782, 8.468, 16.91], [6.537, 7.528, 14.185], [4.35, 5.27, 8.667], [6.373, 3.944, 7.058], [3.098, 9.349, 9.248], [0.784, 9.171, 7.426], [3.167, 4.187, 8.548], [1.874, 5.996, 11.694], [0.98, 4.69, 11.38], [6.188, 0.344, 5.528], [8.029, 0.079, 7.374], [1.421, 7.861, 8.111], [0.135, 3.496, 10.727], [2.064, 2.247, 7.3], [4.922, 0.519, 7.881], [6.528, 3.033, 16.29], [10.311, 8.581, 6.289], [8.949, 4.845, 6.04], [3.718, 6.763, 8.747], [6.404, 9.39, 12.367], [7.716, 5.719, 17.641], [8.459, 4.621, 8.888], [4.061, 0.188, 9.23], [1.906, 10.106, 6.743], [2.13, 1.106, 6.166], [8.79, 1.449, 11.252], [5.07, 1.144, 6.381], [5.334, 5.141, 7.399], [5.81, 8.874, 10.965], [4.97, 7.5, 11.314], [7.602, 2.258, 11.909], [7.871, 6.023, 9.463], [7.746, 10.481, 5.768], [3.649, 1.097, 5.583], [9.071, 6.394, 5.535], [5.137, 5.093, 10.063], [1.191, 6.582, 13.025], [9.815, 1.931, 7.268], [0.899, 1.515, 5.168], [6.037, 1.438, 16.266], [9.45, 4.824, 7.597], [9.256, 0.728, 8.206], [8.181, 7.773, 7.695], [7.981, 8.925, 5.328], [3.393, 5.517, 11.976], [10.215, 2.247, 11.664], [8.751, 1.072, 5.051], [7.387, 8.766, 13.499], [6.84, 8.458, 9.809], [1.011, 2.955, 9.511], [0.295, 0.797, 18.53], [7.245, 8.548, 23.542], [5.705, 6.384, 18.098], [8.995, 5.964, 22.443], [5.492, 0.712, 22.44], [3.612, 4.343, 19.866], [5.493, 5.962, 22.444], [2.374, 5.152, 15.339], [8.854, 7.083, 18.716], [6.911, 7.772, 19.181], [6.954, 9.902, 16.4], [3.134, 5.21, 18.041], [1.992, 9.843, 23.911], [5.503, 4.035, 17.098], [0.248, 4.555, 21.963], [1.935, 5.81, 20.266], [0.244, 8.551, 23.542], [1.993, 5.962, 22.447], [0.24, 9.805, 21.958], [2.146, 0.452, 20.278], [10.466, 5.812, 18.128], [3.741, 9.8, 21.956], [0.244, 3.299, 23.544], [7.244, 1.825, 22.152], [1.991, 2.149, 23.968], [4.005, 2.599, 19.157], [3.934, 1.004, 16.034], [3.401, 0.185, 17.917], [9.16, 5.922, 20.321], [8.995, 7.4, 23.97], [6.108, 8.133, 16.851], [5.493, 9.841, 23.913], [7.364, 9.644, 19.895], [0.244, 7.081, 22.152], [1.702, 3.304, 19.959], [10.368, 3.268, 17.86], [8.991, 9.841, 23.917], [3.688, 9.604, 19.674], [8.995, 0.713, 22.442], [3.744, 8.548, 23.541], [0.336, 9.742, 19.85], [1.993, 7.402, 23.971], [5.235, 5.586, 19.891], [9.567, 4.792, 15.406], [7.245, 9.798, 21.957], [3.743, 7.075, 22.155], [0.561, 8.492, 18.042], [1.954, 8.457, 20.06], [4.98, 9.765, 15.497], [9.022, 1.818, 18.641], [0.243, 1.833, 22.149], [2.185, 1.849, 18.701], [7.959, 2.973, 17.128], [7.244, 7.075, 22.153], [8.99, 4.591, 23.914], [2.043, 6.973, 18.67], [8.949, 0.515, 20.317], [3.917, 7.812, 18.587], [5.494, 2.149, 23.966], [3.74, 4.548, 21.961], [10.497, 4.418, 19.848], [5.484, -0.132, 20.165], [7.241, 4.549, 21.958], [3.742, 1.826, 22.153], [5.491, 4.59, 23.916], [3.742, 3.297, 23.544], [8.995, 2.15, 23.97], [1.991, 0.714, 22.439], [7.629, 0.222, 18.138], [5.494, 7.4, 23.967], [7.244, 3.297, 23.542], [1.993, 4.592, 23.923], [9.027, 3.145, 20.034], [3.667, 4.226, 16.296], [4.706, 6.21, 16.165], [2.677, 9.61, 12.862], [2.484, 2.478, 16.782], [8.699, 8.111, 12.783], [3.268, 7.841, 14.469], [10.502, -0.217, 15.967], [0.605, 7.662, 15.67], [5.044, 7.782, 15.332], [0.638, 9.172, 12.141], [0.697, 1.698, 15.176], [5.692, 2.802, 12.901], [6.883, 3.561, 14.772], [2.577, 0.547, 14.641], [9.187, 8.598, 19.968], [5.919, 5.141, 12.524], [8.044, 5.293, 13.674], [9.224, 4.558, 17.048], [1.825, 6.736, 14.707]]}, "run_times": ["melt and quench of 2 cells with the learned potential PET-MAD, 64 runs (164 atoms): 3,334 to 6,077 s each on 4 vCPUs (AMD EPYC).", "r²SCAN relaxation, 127 runs (164 atoms): 115 to 1,108 s each on 16 vCPUs (AMD EPYC, Intel Xeon).", "HSE06 single point, 4 runs (164 atoms): 477 to 693 s each on 16 vCPUs (AMD EPYC)."]}